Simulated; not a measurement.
{"formula": "Cu2TiGa", "space_group": "Fm-3m", "property": "plasma frequency and Fermi velocity", "method": {"name": "r²SCAN", "program": "The DFT code and BoltzTraP2 26.3.1", "known_error": "In our tests on 28 metals, its plasma frequencies missed the measured ones by 13% in the median and were mostly too high, most of all in the magnets Fe and FeSn, at 1.7 and 2.6 times the measured."}, "notes": ["BoltzTraP2 interpolated the bands from 145 irreducible k-points. The sums over the Fermi surface are at 300 K, without spin–orbit coupling. The plasma frequency is Drude's, unscreened. All electrons are taken to have one mean free path λ, which isn't calculated. Correlations that make electrons heavier are left out."], "structure": {"cell": {"a": 5.963}, "sites": [["Cu", "8c", 0.25, 0.25, 0.25], ["Ti", "4a", 0, 0, 0], ["Ga", "4b", 0.5, 0.5, 0.5]], "relaxed_in": "r²SCAN", "starting_structure": "a calculated one from the Materials Project"}, "values": {"plasma_frequency_eV": 4.88, "rms_fermi_velocity_1e5_m_per_s": 5.56, "resistivity_times_mean_free_path_1e-16_ohm_m2": 11.5}, "ground_state": {"method": "r²SCAN", "program": "dft", "energy_above_hull_meV_per_atom": 19, "magnetic_order": "none"}, "notes_on_the_results": {"notes": ["On their own k-mesh, these sums have 0.39 states per eV and atom at the Fermi level."]}, "run_times": {"this_property": ["r²SCAN single point with band energies, 3 runs (4 atoms, 1,024 k-points): from 5 s (bands at 56 k-points) to 12 s (bands at 320 k-points) on 4 vCPUs (AMD EPYC), summing to 24 s.", "BoltzTraP2, band interpolation and Boltzmann transport, 2 runs (4 atoms, 3 bands): 6 s (56 irreducible k-points) and 6 s (145 irreducible k-points) on 4 vCPUs (AMD EPYC).", "Together these used 2.4 vCPU-minutes."]}}